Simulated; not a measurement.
{"formula": "Ba3FeRhO6", "space_group": "R-3c", "property": "lattice thermal conductivity", "of": {"temperature_K": 300}, "method": {"name": "the phonons' Boltzmann equation with three-phonon, four-phonon and isotope scattering but none by spins, and wave-like tunnelling between branches, on forces from r²SCAN+U", "program": "The DFT code, phono3py 4.13 and FourPhonon 1.3, with our own scripts for the force constants", "known_error": "In our test of r²SCAN near 300 K on 44 crystals that are bonded in three dimensions, it lay typically 13% above single crystals' measured values and 50% above polycrystals', and one in ten was off by a factor of 2. None of those was a metal or a magnet, or held hydrogen."}, "notes": ["The crystal is taken as perfectly ordered, and any mixing of its elements on one kind of site, as in a solid solution, would usually lower the conductivity, and greatly if their masses differ widely.", "The conductivity is a mean over directions, for the perfect lattice as it is at 0 K, whether or not that survives to this temperature.", "The force constants were fitted to the forces in 32 randomly displaced supercells, with Born charges found by perturbation theory with PBEsol+U, on the crystal as relaxed in that, with a U of 3.5 eV on Fe.", "The strongest bonds set the cubic forces' share, which says little of a loosely held atom.", "The carriers' medians are weighted by the heat that each mode carries, and that of the free path needn't be the product of the other two. These medians follow whichever modes still carry the heat, so more scattering can raise them.", "Branches are counted from the lowest at each wavevector.", "The phonons' mesh has 375 wavevectors, and a listed mode's share of the heat is that of all its equivalent wavevectors together. The modes nearest Γ also stand for the longer waves that the mesh misses, so their shares, and those of the lowest frequencies, depend on the mesh.", "Tunnelling between branches is in the conductivity, and is left out of the shares of the heat and of the medians.", "The heat capacity and the diffusivity too are the vibrations' alone.", "Wavevectors q are in the reciprocal axes of the conventional cell.", "The remaining notes are on the crystal's structure and ground state.", "In our tests on oxides, the gap in r²SCAN with a U missed measured ones by 0.5 eV on average, and was about as often too wide as too narrow.", "r²SCAN+U can choose the wrong magnetic order, or give one to a crystal that really has none."], "structure": {"cell": {"a": 10.123, "c": 11.187}, "sites": [["Ba", "18e", 0.3691, 0, 0.25], ["Fe", "6a", 0, 0, 0.25], ["Rh", "6b", 0, 0, 0], ["O", "36f", 0.0187, 0.1611, 0.3774]], "relaxed_in": "r²SCAN+U (U = 2.5 eV on Fe)", "starting_structure": "a guess, made by putting other elements into another crystal's structure, and relaxing or resizing it with learned potentials"}, "values": {"conductivity_W_per_m_K": 4.9, "conductivity_by_axis_W_per_m_K": {"a": 3.9, "b": 3.9, "c": 7.0}, "isotopically_pure_conductivity_W_per_m_K": 4.9, "conductivity_in_100_nm_grains_W_per_m_K": 3.6, "conductivity_by_axis_within_one_100_nm_grain_W_per_m_K": {"a": 2.5, "b": 2.5, "c": 5.6}, "frequency_below_which_heat_is_carried_in_100_nm_grains_cm-1": {"50%": 78, "90%": 247}, "percent_of_heat_by_the_lowest_three_branches_in_100_nm_grains": 50, "lattice_thermal_diffusivity_mm2_per_s": 2.1, "isochoric_heat_capacity_MJ_per_m3_K": 2.32, "heat_carriers": {"median_free_path_nm": 32, "median_speed_km_per_s": 2.7, "median_lifetime_ps": 9.7, "percent_of_heat_capacity_that_carries_half_the_heat": 1.0}, "frequency_below_which_heat_is_carried_cm-1": {"50%": 57, "90%": 198}, "percent_of_heat_by_frequency_cm-1": {"0 to 50": 45, "50 to 100": 24, "100 to 150": 14, "150 to 200": 8, "200 to 250": 2, "250 to 300": 3, "over 300": 4}, "percent_of_heat_by_branch": {"1": 18, "2": 25, "3": 20, "4": 3, "5": 1, "6": 1, "7 to 66": 33}, "modes_that_carry_the_most_heat": [{"branch": 3, "at": "q = (1/5, 0, 0)", "equivalent_wavevectors": 6, "frequency_cm-1": 41, "speed_km_per_s": 5.2, "lifetime_ps": 30, "percent_of_heat": 7.1}, {"branch": 2, "at": "q = (1/5, 0, 0)", "equivalent_wavevectors": 6, "frequency_cm-1": 22, "speed_km_per_s": 2.9, "lifetime_ps": 55, "percent_of_heat": 3.9}, {"branch": 2, "at": "q = (1/5, 0, 1/5)", "equivalent_wavevectors": 6, "frequency_cm-1": 32, "speed_km_per_s": 3.2, "lifetime_ps": 44, "percent_of_heat": 3.1}, {"branch": 2, "at": "q = (0, 1/5, 1/5)", "equivalent_wavevectors": 6, "frequency_cm-1": 32, "speed_km_per_s": 3.1, "lifetime_ps": 42, "percent_of_heat": 2.9}, {"branch": 3, "at": "q = (0, 0, 1/5)", "equivalent_wavevectors": 2, "frequency_cm-1": 34, "speed_km_per_s": 5.4, "lifetime_ps": 40, "percent_of_heat": 2.7}, {"branch": 1, "at": "q = (1/5, 0, 0)", "equivalent_wavevectors": 6, "frequency_cm-1": 19, "speed_km_per_s": 2.4, "lifetime_ps": 46, "percent_of_heat": 2.4}, {"branch": 3, "at": "q = (0, 1/5, 1/5)", "equivalent_wavevectors": 6, "frequency_cm-1": 47, "speed_km_per_s": 4.6, "lifetime_ps": 16, "percent_of_heat": 2.3}, {"branch": 3, "at": "q = (1/5, 0, 1/5)", "equivalent_wavevectors": 6, "frequency_cm-1": 49, "speed_km_per_s": 4.7, "lifetime_ps": 14, "percent_of_heat": 2.1}], "heat_capacity_weighted_anharmonic_linewidth_percent_of_frequency": 2.4, "cubic_forces_at_classical_thermal_displacements_percent_of_harmonic": 15, "four_phonon_percent_of_heat_carrying_phonons_scattering": 5, "tunnelling_percent_of_conductivity": 9}, "ground_state": {"method": "r²SCAN+U", "program": "dft", "energy_above_hull_meV_per_atom": 0, "magnetic_order": "antiferromagnetic"}, "notes_on_the_results": {"notes": ["The forces are those of the antiferromagnetic state that was calculated, at 0 K. Its spins then have less symmetry than the crystal, so the fit averages the force constants over their domains, and misses the harmonic forces by 0.3%. Heat that the spins carry is left out, and so is their scattering of phonons. That scattering would lower the lattice's part, above all where the spins are disordered. In our test at 300 K, MnF₂, MnO and MnTe, and NiO and Fe₂O₃ with a U, came out at 0.7 to 1.4 times their measured conductivities, but Cr₂O₃ at 3.4 times.", "The conductivity would be 5% higher without four-phonon scattering, and unchanged in the relaxation-time approximation.", "Our own correction for the longest sound waves, which phono3py's mesh samples poorly, gives 12% of the conductivity.", "The grains' walls are taken to scatter every phonon. The conductivity in grains includes 0.46 W/(m K) of tunnelling, which was calculated again with the walls' scattering added to the modes' widths. The values by axis within one grain include tunnelling.", "Tunnelling isn't calculated again for the mean values without four-phonon scattering and with one isotope of each element, but is held at 0.46 W/(m K).", "By the fitted force constants, the lowest optical mode at Γ is 82 cm⁻¹, moving the atoms mostly along c, with 99% of its kinetic energy on Ba; and the lowest mode of the waves that double the cell, at q = (1/2, 0, 1/2), is 60 cm⁻¹, moving the atoms mostly perpendicular to c, with 74% of its kinetic energy on Ba and 10% on O. A mode can be low because its atoms are heavy, so these shares needn't show which atom is held most loosely.", "A separate calculation of its harmonic spectrum, by frozen waves, found no imaginary mode at its own wavevectors."]}, "run_times": {"this_property": ["Drawing of randomly displaced supercells: 3 s on 4 vCPUs (Intel Xeon).", "r²SCAN+U single point, 36 runs (spin-polarised): from 71 s (132 atoms, 4 k-points) to 10 min (220 atoms, 2×2×2 k-mesh) on 16 vCPUs, summing to 2.0 h.", "PBEsol+U single point, 2 runs (44 atoms, spin-polarised): 18 s (16 k-points) and 47 s (60 k-points) on 16 vCPUs (Intel Xeon).", "PBEsol+U relaxation (44 atoms, 16 k-points, spin-polarised, 6 steps): 47 s on 16 vCPUs (Intel Xeon).", "PBEsol+U single point with band energies, 2 runs (44 atoms, 60 k-points, spin-polarised): 48 s (bands at 15 k-points) and 89 s (bands at 68 k-points) on 16 vCPUs (Intel Xeon).", "PBEsol+U DFPT permittivity and Born charges with their ground state (44 atoms, 45 k-points, further k-points of its own for the field's response, spin-polarised): 8.0 min on 16 vCPUs (Intel Xeon).", "phono3py and FourPhonon, phonon Boltzmann transport with three-phonon scattering and randomly sampled four-phonon processes, after a fit of force constants to given forces (22 atoms, 375 three-phonon q-points): 5.4 min on 16 vCPUs (Intel Xeon).", "Together these used 37 vCPU-hours."]}}